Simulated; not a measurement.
{"formula": "ScB2", "space_group": "P6/mmm", "property": "the elastic constants, and the bulk, shear and Young's moduli", "method": {"name": "small strains, starting from the crystal as relaxed in SCAN", "program": "VASP 6.6.1", "run_in": "SCAN", "as_run": ["VASP strained the relaxed crystal, in SCAN."], "in_general": "The cell is strained slightly along each independent direction, its atoms are relaxed, and the elastic constants are read from the stresses, in the ground state's own method and magnetic order. The moduli are Hill's means for a dense polycrystal at 0 K. They say how a perfect crystal gives at first, and nothing of when it yields or breaks. Our DFT code, VASP or ABINIT gives the forces and stresses, and our own scripts fit the constants to them. Outside our DFT code they also relax the atoms, and they correct VASP's stress for its cutoff."}, "notes": ["VASP strained the relaxed crystal, in SCAN."], "values": {"bulk_modulus_in_GPa": 199, "shear_modulus_in_GPa": 206, "Young's_modulus_in_GPa": 460}, "structure": {"cell": {"a": 3.135, "c": 3.52}, "sites": [["Sc", "1a", 0, 0, 0], ["B", "2d", "1/3", "2/3", 0.5]], "relaxed_in": "SCAN", "starting_structure": "a measured one from the Crystallography Open Database"}, "notes_on_the_results": {"notes": ["Elastic constants in GPa (atoms relaxed under strains of about 2%, x along a and y in the plane of a and b): C₁₁ = 522, C₁₂ = 48.5, C₁₃ = 65.5, C₃₃ = 397, C₄₄ = 191.", "A polycrystal, by Hill's mean: bulk modulus 199 GPa, shear modulus 206 GPa, Young's modulus 460 GPa, Poisson's ratio 0.11."]}, "run_times": {"this_calculation": ["The learned potential PET-OMat, finite-difference Hessian to precondition DFT's relaxation, 4 runs (3 atoms): 1 to 13 s each on 4 vCPUs (Intel Xeon), summing to 24 s.", "VASP, SCAN relaxation in a fixed cell for the elastic constants, 4 runs (3 atoms, 11,109 k-points): from 47 s (1 step) to 7.8 min (2 steps) on 16 vCPUs, summing to 16 min.", "Together these used 4.3 vCPU-hours."]}}